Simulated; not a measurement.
{"series": "A free film of a compound in the phase monoclinic (P2₁/c) with (001) faces, 6 layers of cations thick, in a 2×1 cell, at its crystal's own lattice, bare, doped with 1 × (2 Gd for the host's cation and 1 O vacancy) in the cell", "what_changes": "the compound", "about": "These values are gathered from the members' own records, and the series may have further members that aren't given here. A pair of members is compared in the methods that have both. The methods disagree on it if two put it in opposite orders, each by more than any stated margin, and it's otherwise too close to tell if one is within that margin. Signs are counted likewise. A percentage is null where the mean size is within the margin. Agreement between methods doesn't show that they're right.", "quantities": [{"quantity": "the segregation energy from the second to the top layer, in eV for each atom of the first-named dopant", "methods_and_checks": ["Single points, in VASP unless another code is named, on r²SCAN+rVV10 structures that the learned potential PET-MAD searched, at 0 K with static nuclei. One-shot HSE06 is HSE06's energy and levels on r²SCAN+rVV10's orbitals, without self-consistency. Each member is in the lowest form that was found to keep its phase and its dopants' depth, and their sites in those needn't be alike. r²SCAN+rVV10's segregation energies, against 4 estimated from annealed surfaces (Y in ZrO2 and Al2O3, Ca in MgO and Mg in Al2O3): 143% off on average (our mark is 50%), and 3 are too large in size; 4 of 4 have the right sign. This missed our marks. Their trends across dopants, and the solution energies, are unchecked. A search with twice the effort, from another seed, found a lower form, by over 0.05 eV a cell, in 3 of 35 of the dopants' depths that keep their phase. The largest gain was 1.05 eV a cell, or 70% of their mean solution energy."], "members": [{"member": "HfO2", "note": "Its record lists doubts. With the dopants in the middle, a lower form only narrowly fails our mark for keeping the phase, so no value here counts from there. With the dopants in the second layer, the O vacancy has ended at or partly at the top face, so the values there include its own segregation.", "r²SCAN+rVV10": -0.18, "r²SCAN": -0.102, "PBEsol": -0.09, "LDA": -0.216, "one-shot HSE06": -0.021}, {"member": "ZrO2", "note": "The film leaves its phase with the dopants in the middle, so no value here counts from that. The undoped film may have such a lower form too, whether or not its own record has found one, so this doesn't show that the dopants cause it.", "r²SCAN+rVV10": -0.013, "r²SCAN": 0.055, "PBEsol": 0.032, "LDA": -0.128, "one-shot HSE06": 0.116}, {"member": "Hf0.5Zr0.5O2", "note": "Its record lists doubts. With the dopants in the second layer, the O vacancy has ended at or partly at the top face, so the values there include its own segregation.", "r²SCAN+rVV10": -0.088, "r²SCAN": -0.011, "PBEsol": -0.031, "LDA": -0.185, "one-shot HSE06": 0.066}], "agreement": {"margin": 0.03, "all methods": {"on_each_member's_sign": {"agree": 0, "disagree": 2, "too_close_to_tell": 1}, "on_each_pair's_order": {"agree": 3, "disagree": 0}}, "r²SCAN against r²SCAN+rVV10": {"on_each_member's_sign": {"agree": 1, "disagree": 0, "too_close_to_tell": 2}, "on_each_pair's_order": {"agree": 3, "disagree": 0}, "mean_difference": 0.0743, "mean_absolute_difference_as_percent_of_the_mean_size": 79.4, "mean_absolute_difference_in_changes_between_members_as_percent_of_their_mean_size": 6.0}, "PBEsol against r²SCAN+rVV10": {"on_each_member's_sign": {"agree": 2, "disagree": 0, "too_close_to_tell": 1}, "on_each_pair's_order": {"agree": 3, "disagree": 0}, "mean_difference": 0.064, "mean_absolute_difference_as_percent_of_the_mean_size": 68.3, "mean_absolute_difference_in_changes_between_members_as_percent_of_their_mean_size": 26.9}, "LDA against r²SCAN+rVV10": {"on_each_member's_sign": {"agree": 2, "disagree": 0, "too_close_to_tell": 1}, "on_each_pair's_order": {"agree": 3, "disagree": 0}, "mean_difference": -0.0827, "mean_absolute_difference_as_percent_of_the_mean_size": 88.3, "mean_absolute_difference_in_changes_between_members_as_percent_of_their_mean_size": 47.3}, "one-shot HSE06 against r²SCAN+rVV10": {"on_each_member's_sign": {"agree": 0, "disagree": 1, "too_close_to_tell": 2}, "on_each_pair's_order": {"agree": 3, "disagree": 0}, "mean_difference": 0.147, "mean_absolute_difference_as_percent_of_the_mean_size": 157.3, "mean_absolute_difference_in_changes_between_members_as_percent_of_their_mean_size": 18.0}}}, {"quantity": "the solution energy in the top layer, against the dopants' and the host's own compounds, in eV for each atom of the first-named dopant", "methods_and_checks": ["Single points, in VASP unless another code is named, on r²SCAN+rVV10 structures that the learned potential PET-MAD searched, at 0 K with static nuclei. One-shot HSE06 is HSE06's energy and levels on r²SCAN+rVV10's orbitals, without self-consistency. Each member is in the lowest form that was found to keep its phase and its dopants' depth, and their sites in those needn't be alike. r²SCAN+rVV10's segregation energies, against 4 estimated from annealed surfaces (Y in ZrO2 and Al2O3, Ca in MgO and Mg in Al2O3): 143% off on average (our mark is 50%), and 3 are too large in size; 4 of 4 have the right sign. This missed our marks. Their trends across dopants, and the solution energies, are unchecked. A search with twice the effort, from another seed, found a lower form, by over 0.05 eV a cell, in 3 of 35 of the dopants' depths that keep their phase. The largest gain was 1.05 eV a cell, or 70% of their mean solution energy."], "members": [{"member": "HfO2", "note": "Its record lists doubts. With the dopants in the middle, a lower form only narrowly fails our mark for keeping the phase, so no value here counts from there. With the dopants in the second layer, the O vacancy has ended at or partly at the top face, so the values there include its own segregation.", "r²SCAN+rVV10": -0.376, "r²SCAN": -0.283, "PBEsol": -0.325, "LDA": -0.496, "one-shot HSE06": -0.242}, {"member": "ZrO2", "note": "The film leaves its phase with the dopants in the middle, so no value here counts from that. The undoped film may have such a lower form too, whether or not its own record has found one, so this doesn't show that the dopants cause it.", "r²SCAN+rVV10": -0.155, "r²SCAN": -0.072, "PBEsol": -0.132, "LDA": -0.323, "one-shot HSE06": -0.037}, {"member": "Hf0.5Zr0.5O2", "note": "Its record lists doubts. With the dopants in the second layer, the O vacancy has ended at or partly at the top face, so the values there include its own segregation.", "r²SCAN+rVV10": -0.294, "r²SCAN": -0.193, "PBEsol": -0.299, "LDA": -0.509, "one-shot HSE06": -0.17}], "agreement": {"margin": 0.03, "all methods": {"on_each_member's_sign": {"agree": 3, "disagree": 0}, "on_each_pair's_order": {"agree": 2, "disagree": 0, "too_close_to_tell": 1}}, "r²SCAN against r²SCAN+rVV10": {"on_each_member's_sign": {"agree": 3, "disagree": 0}, "on_each_pair's_order": {"agree": 3, "disagree": 0}, "mean_difference": 0.0923, "mean_absolute_difference_as_percent_of_the_mean_size": 33.6, "mean_absolute_difference_in_changes_between_members_as_percent_of_their_mean_size": 8.1}, "PBEsol against r²SCAN+rVV10": {"on_each_member's_sign": {"agree": 3, "disagree": 0}, "on_each_pair's_order": {"agree": 2, "disagree": 0, "too_close_to_tell": 1}, "mean_difference": 0.023, "mean_absolute_difference_as_percent_of_the_mean_size": 9.6, "mean_absolute_difference_in_changes_between_members_as_percent_of_their_mean_size": 25.3}, "LDA against r²SCAN+rVV10": {"on_each_member's_sign": {"agree": 3, "disagree": 0}, "on_each_pair's_order": {"agree": 2, "disagree": 0, "too_close_to_tell": 1}, "mean_difference": -0.168, "mean_absolute_difference_as_percent_of_the_mean_size": 61.0, "mean_absolute_difference_in_changes_between_members_as_percent_of_their_mean_size": 43.0}, "one-shot HSE06 against r²SCAN+rVV10": {"on_each_member's_sign": {"agree": 3, "disagree": 0}, "on_each_pair's_order": {"agree": 3, "disagree": 0}, "mean_difference": 0.125, "mean_absolute_difference_as_percent_of_the_mean_size": 45.6, "mean_absolute_difference_in_changes_between_members_as_percent_of_their_mean_size": 7.2}}}]}